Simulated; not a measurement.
{"formula": "Cu(IO3)2·2H2O", "space_group": "P2_1/c", "property": "lattice thermal conductivity", "of": {"temperature_K": 600}, "method": {"name": "the phonons' Boltzmann equation with three-phonon, four-phonon and isotope scattering but none by spins, and wave-like tunnelling between branches, on forces from r²SCAN+rVV10", "program": "The DFT code, phono3py 4.13 and FourPhonon 1.3, with our own scripts for the force constants", "known_error": "In our tests near 300 K, some in PBEsol, crystals that were too anharmonic for this method or had imaginary modes came out at 0.3 to 4 times the measured value."}, "notes": ["The forces are those of the antiferromagnetic state that was calculated, at 0 K. Heat that the spins carry is left out, and so is their scattering of phonons. That scattering would lower the lattice's part, above all where the spins are disordered. In our test at 300 K, MnF₂, MnO and MnTe, and NiO and Fe₂O₃ with a U, came out at 0.7 to 1.4 times their measured conductivities, but Cr₂O₃ at 3.4 times.", "An element's sites are numbered in the order in which the structure lists them.", "Wavevectors q are in the reciprocal axes of the conventional cell.", "The values leave out spin–orbit coupling.", "The remaining notes are on the crystal's structure and ground state.", "Without a U, the gap in r²SCAN+rVV10 of a compound with moments on an open d shell can be several times too narrow.", "r²SCAN+rVV10 can choose the wrong magnetic order, or give one to a crystal that really has none."], "caution": "Some of these results are doubtful; see the notes after them.", "values": {"conductivity_W_per_m_K": null}, "structure": {"cell": {"a": 6.658, "b": 4.66, "c": 11.198, "beta": 103.77}, "sites": [["Cu", "2a", 0, 0, 0], ["H", "4e", 0.1818, 0.0803, 0.428], ["H", "4e", 0.3432, 0.2344, 0.54], ["I", "4e", 0.2612, 0.6243, 0.2666], ["O", "4e", 0.0704, 0.6945, 0.8348], ["O", "4e", 0.2113, 0.7131, 0.6148], ["O", "4e", 0.2245, 0.2317, 0.9676], ["O", "4e", 0.4781, 0.6511, 0.8408]], "relaxed_in": "r²SCAN+rVV10", "starting_structure": "a measured one from the Crystallography Open Database"}, "ground_state": {"method": "r²SCAN+rVV10", "program": "dft", "energy_above_hull_meV_per_atom": 0, "magnetic_order": "antiferromagnetic", "kind_of_order_is_decided_in_this_method": false}, "notes_on_the_results": {"notes": ["The conductivity isn't settled, since the calculation gives its phonons a mean width of 11.8% of their frequencies, which is too wide for the method, whose limit is 8%. That width may be the method's error, since the crystal has stiff bonds, with phonons up to 3255 cm⁻¹, and where such bonds swing, as in a molecular ion, this method can overstate four-phonon scattering. Without four-phonon scattering, whose calculated rates are unsure once they are so high, the mean width would be 4.9%. The fitted force constants give no imaginary phonon.", "Much of the heat would pass by tunnelling between modes, which this method overestimates in a crystal of weakly bound layers, chains or molecules. The solution itself came to 1.65 W/(m K), as a mean over directions. That and the figures below may be far off, and count as no values. In our tests, crystals that were too anharmonic mostly came out at 0.4 to 0.9 times their measured conductivities, but CuI at 4 times. The force constants were fitted to the forces in 70 randomly displaced supercells, with Born charges found by perturbation theory with PBEsol+U, on the crystal as relaxed in that, with a U of 7 eV on Cu.", "By direction, the solution came to 1.76 W/(m K) along a, 1.47 along b and 1.55 along c, and its principal values are 1.35, 1.47 and 2.15. The lowest lies 30° from c. The lowest isn't settled, since much of it is tunnelling between modes, which this method overestimates across weakly bound layers or chains.", "The heat capacity is 2.93 MJ/(m³ K). In displacements as large as classical thermal motion's, the cubic forces are 26% of the harmonic ones. The strongest bonds set that figure, which says little of a loosely held atom. Over all the modes, most of which carry little heat, the phonons' widths are on average 11.8% of their frequencies, and would be 4.9% without four-phonon scattering. Four-phonon collisions make 20% of the scattering of those that carry the heat.", "Half of the heat is carried by phonons below 45 cm⁻¹, and nine tenths below 138, in a spectrum that reaches 3255 and whose widest gap runs from 1610 to 3016. Half is carried by free paths of over 6.8 nm, in modes that hold 0.86% of the heat capacity. Half is carried by phonons that are faster than 2.2 km/s, and half by those that live longer than 3.0 ps. These medians follow whichever modes still carry the heat, so more scattering can raise them.", "By frequency, in steps of 50 cm⁻¹ from zero, the shares of the heat are 56, 30, 4, 2, 2 and 2%, with 4% above 300. By branch, counted from the lowest at each wavevector, the first 6 carry 27, 22, 20, 6, 5 and 3%, and the other 84 together 18%.", "These are the 8 modes with the largest shares of the heat on this mesh of 189 wavevectors, each with its number of equivalent wavevectors, its frequency, speed and lifetime, and their joint share: branch 3 at q = (1/7, 0, 0), ×2, 33 cm⁻¹, 4.6 km/s, 8.7 ps, 4.1%; branch 3 at q = (1/7, 1/9, 0), ×4, 41 cm⁻¹, 4.0 km/s, 4.7 ps, 3.3%; branch 3 at q = (0, 1/9, 0), ×2, 24 cm⁻¹, 2.9 km/s, 12 ps, 2.6%; branch 1 at q = (1/7, 1/9, 0), ×4, 22 cm⁻¹, 2.1 km/s, 12 ps, 2.4%; branch 2 at q = (1/7, 0, 0), ×2, 18 cm⁻¹, 2.6 km/s, 14 ps, 2.3%; branch 2 at q = (1/7, 1/9, 0), ×4, 30 cm⁻¹, 2.9 km/s, 5.8 ps, 2.2%; branch 1 at q = (0, 1/9, 0), ×2, 17 cm⁻¹, 2.2 km/s, 15 ps, 1.8%; branch 1 at q = (0, 1/9, 1/3), ×4, 21 cm⁻¹, 2.2 km/s, 7.5 ps, 1.8%. The modes nearest Γ also stand for the longer waves that the mesh misses, so their shares, and those of the lowest frequencies, depend on the mesh. The four-phonon rates are sampled at random, so the lifetime and share of a mode that is scattered mostly that way can be far off.", "It would be 15% higher without four-phonon scattering, the same with one isotope of each element, and the same by relaxation times. Tunnelling between modes gives 48% of it, or 0.80 W/(m K), which is left out of the shares of the heat above. Our own correction for the longest sound waves, which phono3py's mesh samples poorly, gives 8% of the conductivity. In grains of 100 nm, whose walls scatter every phonon, it is 1.56 W/(m K), or 95% as much. That includes 0.80 W/(m K) of tunnelling, which was calculated again with the walls' scattering added to the modes' widths. Of the heat in those grains, tunnelling aside, half is carried below 49 cm⁻¹ and nine tenths below 169, and the lowest three branches carry 65%. Tunnelling isn't calculated again for the mean values without four-phonon scattering and with one isotope of each element, but is held at 0.80 W/(m K).", "By the fitted force constants, the lowest optical mode at Γ is 58 cm⁻¹, moving the atoms mostly along a, with 71% of its kinetic energy on I and 29% on O (14% on O4); and the lowest mode of the waves that double the cell, at q = (0, 0, 1/2), is 37 cm⁻¹, with 61% of its kinetic energy on I, 28% on O and 10% on Cu. Under 40 cm⁻¹ the fit can be off by tens of cm⁻¹, and can hide a weak instability. A mode can be low because its atoms are heavy, so these shares needn't show which atom is held most loosely.", "At 600 K its phonons are strongly damped. Heat then also shifts their frequencies, which is left out, and can change the value by a third or more. The widths and the four-phonon share may be too high, and the conductivity too low, since the crystal has stiff bonds, with phonons up to 3255 cm⁻¹, and where such bonds swing, as in a molecular ion, this method can overstate four-phonon scattering. Hydrogen's zero-point motion is large, and its effect on the force constants is left out. In our test, r²SCAN gave LiH 1.5 times its measured conductivity, and NaH 3 times a pressed pellet's.", "A separate calculation of its harmonic spectrum, by frozen waves, found no imaginary mode at its own wavevectors.", "The remaining notes are on the crystal's structure and ground state.", "The magnetic order is undecided, since the lowest states are too close to rank with confidence.", "The gap depends on the order: in r²SCAN+rVV10 and on the same k-points, another state, with a net moment of 1.0 μB per formula unit, has a gap that is 0.09 eV narrower."]}, "run_times": {"this_property": ["Drawing of randomly displaced supercells: 4 s on 4 vCPUs (AMD EPYC).", "r²SCAN+rVV10 single point, 74 runs (spin-polarised): from 25 s (90 atoms, 2×2×2 k-mesh) to 2.4 min (150 atoms, 8 k-points) on 16 vCPUs (AMD EPYC), summing to 66 min.", "PBEsol+U single point, 2 runs (30 atoms, 36 k-points, spin-polarised): 9 to 12 s each on 16 vCPUs (AMD EPYC).", "PBEsol+U search for the lowest filling of the orbitals (30 atoms, 8 k-points, spin-polarised, light settings): 26 s on 4 vCPUs (AMD EPYC).", "PBEsol+U relaxation, 2 runs (30 atoms, spin-polarised): 38 s (120 k-points, 2 steps) and 40 s (36 k-points, 10 steps) on 16 vCPUs.", "PBEsol+U single point with band energies, 5 runs (30 atoms, 120 k-points, spin-polarised): from 24 s (bands at 15 k-points) to 47 s (bands at 124 k-points) on 16 vCPUs (AMD EPYC), summing to 2.9 min.", "PBEsol+U DFPT permittivity and Born charges with their ground state (30 atoms, 48 k-points, further k-points of its own for the field's response, spin-polarised): 98 s on 16 vCPUs (AMD EPYC).", "phono3py and FourPhonon, phonon Boltzmann transport with three-phonon scattering and randomly sampled four-phonon processes, after a fit of force constants to given forces (30 atoms, 189 three-phonon q-points): 12 min on 16 vCPUs (AMD EPYC).", "Together these used 22 vCPU-hours."]}}